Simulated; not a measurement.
{"formula": "Cu2ZnSiSe4", "space_group": "Pmn2_1", "property": "second-order optical susceptibility", "method": {"name": "r²SCAN perturbation theory to third order, for the electrons at low frequency with the ions held", "program": "The DFT code, with our own scripts for the figures over directions", "known_error": "In our tests on CdTe, ZnGeP₂, GaAs and ZnO, whose gaps in r²SCAN are under 1.5 eV, the largest entries were 1.2, 1.2, 1.35 and 3.2 times those measured with infrared light (ZnO's by Zu et al., arXiv:2304.14532), and a smaller entry was far rougher."}, "notes": ["The response has local fields but no excitons, and keeps r²SCAN's own gap, which is about 0.9 eV on its k-mesh, though a mesh can miss the band edges.", "d is half of χ⁽²⁾, in Voigt's notation with x, y and z along a, b and c. Symmetry, and Kleinman's at low frequency, gives the entries that aren't listed, and all change sign in the inverted crystal.", "A powder's d is Kurtz and Perry's root mean square over orientations, which ignores phase matching. The largest d is a size, without its sign.", "Miller's ratio is the powder's d over the cube of the mean linear susceptibility.", "The remaining notes are on the crystal's structure and ground state.", "r²SCAN puts Cu's and Ag's filled d levels too high, so such a compound's gap is typically 0.6 to 1.1 eV too narrow, and can close."], "caution": "Some of these results are doubtful; see the notes after them.", "values": {"powder_d_pm_per_V": 17.9, "largest_d_with_pump_and_harmonic_polarised_alike_pm_per_V": 43.1, "light_polarised_for_that_d": "along c", "d_pm_per_V": {"d33": 43.1, "d32": -10.4, "d31": -2.08}, "refractive_indices_for_light_polarised": {"along a": 2.775, "along b": 2.84, "along c": 2.876}, "miller_ratio_pm_per_V": 0.052}, "structure": {"cell": {"a": 7.738, "b": 6.772, "c": 6.452}, "sites": [["Cu", "4b", 0.2478, 0.1732, 0], ["Zn", "2a", 0, 0.3484, 0.4899], ["Si", "2a", 0, 0.6688, 0.99], ["Se", "2a", 0, 0.3494, 0.8726], ["Se", "2a", 0, 0.6813, 0.3472], ["Se", "4b", 0.2399, 0.8369, 0.8704]], "relaxed_in": "r²SCAN", "starting_structure": "a calculated one from the Materials Project"}, "ground_state": {"method": "r²SCAN", "program": "dft", "energy_above_hull_meV_per_atom": 4, "magnetic_order": "none"}, "notes_on_the_results": {"notes": ["The k-points, the basis and the real-space grids leave an error of up to about 24% of the largest entry of χ⁽²⁾. That is the program's own bound, whose part from the k-points was 2 to 25 times the true error in our tests. Where copper's 3d shell is filled, it lies too high in r²SCAN, which tends to make the gap far too narrow, so the electrons' response may be several times too large."]}, "run_times": {"this_property": ["r²SCAN DFPT Raman tensors and χ⁽²⁾ with their ground state (16 atoms, 48 k-points, 8×8×8 k-mesh for the field's response in a reduced basis): 72 min on 16 vCPUs (AMD EPYC)."]}}